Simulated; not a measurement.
{"material": "amorphous Si₄₄Y₃₄Mg₁₂La₁₀ oxide", "family": "silicate, aluminate and oxynitride glasses", "design": {"Al": 0, "Mg": 12, "Sr": 0, "La": 10, "Y": 34, "Sc": 0, "Ta": 0, "Ti": 0, "nitrogen": 0}, "nominal_atomic_percent": {"Si": 16.54, "Y": 12.78, "Mg": 4.51, "La": 3.76, "O": 62.41}, "method": "A learned potential (a NEP fitted to r²SCAN) cooled 16 melts of about 399 atoms from 3756 K at 7 K/ps in LAMMPS. Anions were kept from pairing in the melts, and any percentage of N in the name is of the anions. The densities and neighbours are the potential's, at 300 K, over the 16 that stayed amorphous. The mean coordination counts the anions around a cation, which lie within 3.2 Å of La, 2.7 Å of Mg, 2.1 Å of Si and 3 Å of Y. The neighbours are counted in the same way. The rest are means over small cells, which the potential quenched faster. r²SCAN in the DFT code relaxed the atoms without spin, in a cell whose volume the potential had set, and HSE06 was run on the result. A gap lies between a cell's highest filled and lowest empty levels at Γ, so tail and defect states count. The formation energy is from the elements' crystals and O₂ and N₂ molecules, with no correction. The quench is many orders of magnitude faster than any real melt's, and the glass has no hydrogen or pores, so a deposited film may be denser or lighter. This composition may crystallise or unmix when it is really melted.", "check_against_measurements": {"summary": "This method's density was compared with 56 measurements on bulk silicate, aluminate and oxynitride glasses, of which 23 were new after the potential's last refit. It was 4% low on average and 11% low at worst, in the only glass with Ta, and a change between two glasses was off by 3.7% (root mean square). Only one glass had Ti, and every one with nitrogen also had Mg, Sr, Sc, Y or La. The number density is the same quantity over the known mean mass, so it has the same errors. No deposited film was compared, and nor was any gap, formation energy or coordination number.", "properties": {"density": {"bar": "met", "least_change_taken_as_resolved": "8%"}, "number density": {"bar": "met", "least_change_taken_as_resolved": "8%"}}}, "density_g_per_cm3": {"mean": 3.952, "standard_error": 0.007}, "atoms_per_nm3": {"mean": 73.651, "standard_error": 0.133}, "mean_coordination": {"mean": 5.349, "standard_error": 0.01}, "formation_energy_ev_per_atom": {"mean": -3.325, "standard_error": 0.014}, "r2scan_gap_ev": {"mean": 4.507, "standard_error": 0.141}, "hse06_gap_ev": {"mean": 5.627, "standard_error": 0.157}, "each_glass_density_g_per_cm3": [3.976, 3.97, 3.973, 3.928, 3.965, 3.955, 3.98, 3.92, 3.924, 4.0, 3.959, 3.913, 3.963, 3.909, 3.977, 3.918], "neighbours": {"La": {"O": {"number": 7.417, "distance_angstrom": 2.582}}, "Mg": {"O": {"number": 4.819, "distance_angstrom": 2.077}}, "Si": {"O": {"number": 4.006, "distance_angstrom": 1.638}}, "Y": {"O": {"number": 6.665, "distance_angstrom": 2.368}}}, "small_cells": {"asked": 6, "relaxed": 6, "with_hse06": 6, "whose_relaxation_ended_early": 0, "with_crystalline_order": 0}, "run_times": ["a learned potential's quench at 7 K/ps in LAMMPS, 4 melts to a run, 4 runs (399 atoms): 2,665 to 2,715 s each on 4 vCPUs (Intel Xeon).", "a learned potential's quench of 6 small cells in LAMMPS (82 atoms): 289 s on 4 vCPUs (AMD EPYC).", "r²SCAN relaxation, 6 runs (77 to 83 atoms): 35 to 70 s each on 16 vCPUs (Intel Xeon).", "r²SCAN single point, 6 runs (77 to 83 atoms): 8 to 15 s each on 16 vCPUs (AMD EPYC, Intel Xeon).", "HSE06 single point, 6 runs (77 to 83 atoms): 12 to 53 s each on 16 vCPUs (AMD EPYC, Intel Xeon)."]}